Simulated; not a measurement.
{"formula": "FeNi2", "space_group": "Immm", "property": "relaxed structure and formation energy", "method": {"name": "r²SCAN", "program": "dft", "known_error": "On magnetic metals in our tests, it missed measured formation enthalpies by 0.08 eV per atom and volumes by 2% on average. Its competing phases and elements may have used one too. Put on one zero, their energies agreed within 0.13 meV per atom in nine of ten, but about one magnetic run in fifty ended in another state."}, "notes": ["A learned potential took the relaxation's first steps, and DFT finished it. No distortion of lower symmetry was looked for, except any that an order of spins or orbitals brings, so the crystal may be unstable against one.", "The hull is built from a list of measured and predicted phases of these elements, in the same method. Most of those were relaxed by a learned potential and then loosely by DFT, which in a few left the potential's cell as it was.", "In our tests the cohesive energies of 22 transition metals missed by 0.4 eV per atom on average, and a compound carries its elements' errors in proportion.", "The states at the Fermi level are averaged over about 0.1 eV.", "The formation energy is relative to ferromagnetic bcc Fe and ferromagnetic fcc Ni.", "r²SCAN puts the magnetic metals Cr, Fe and Co too low in energy beside many of their compounds, so one that has been made can seem unstable, most of all where that element is among its competing phases. In our tests, the formation energies of CoSb, Co₂P, Zr₂Co, HfCo₂, FeGe, FeSi and Cr₃Si lay about 0.1 to 0.2 eV per atom above measured ones, but those of Pt's alloys with Cr or Fe (CrPt₃, FePt, FePt₃ and Fe₃Pt) lay about as far below.", "r²SCAN can give a metal moments that are too large, or that the real one lacks, and can choose the wrong order."], "structure": {"cell": {"a": 2.524, "b": 3.425, "c": 7.596}, "sites": [["Fe", "2a", 0, 0, 0], ["Ni", "4i", 0, 0, 0.333]], "relaxed_in": "r²SCAN", "before_relaxation": {"source": "a calculated one from the Alexandria database", "space_group": "Immm", "cell": {"a": 2.503, "b": 3.526, "c": 7.572}, "sites": [["Fe", "2a", 0, 0, 0], ["Ni", "4i", 0, 0, 0.3331]]}}, "values": {"formation_energy_eV_per_atom": -0.085, "energy_above_hull_meV_per_atom": 37, "cohesive_energy_eV_per_atom": 4.74, "band_gap_eV": 0.0, "states_at_fermi_level_per_eV_per_atom": 0.63, "unenhanced_sommerfeld_coefficient_mJ_per_K2_per_mol_of_atoms": 1.48, "density_g_per_cm3": 8.76, "volume_Å3_per_atom": 10.95, "magnetic_order": "ferromagnetic", "kind_of_order_is_decided_in_this_method": true, "net_moment_μB_per_formula_unit": 4.21, "dimensions_of_bonding": 3, "is_polar": false, "nearest_neighbours_Å": {"Ni–Ni": 2.47, "Fe–Ni": 2.48}, "neighbours": {"Fe": "10 Ni (8 at 2.48 and 2 at 2.53 Å) and 2 Fe at 2.52 Å [cuboctahedron]", "Ni": "7 Ni (4 at 2.47, 2 at 2.52 and 1 at 2.54 Å) and 5 Fe (4 at 2.48 and 1 at 2.53 Å) [cuboctahedron]"}, "lowest_mixture_of_other_formulas": [{"formula": "FeNi3", "space_group": "Pm-3m", "share_of_atoms": 0.667, "formation_energy_eV_per_atom": -0.13, "structure_is_from": "the Materials Project"}, {"formula": "FeNi", "space_group": "P4/mmm", "share_of_atoms": 0.333, "formation_energy_eV_per_atom": -0.105, "structure_is_from": "the Materials Project"}], "energy_above_that_mixture_meV_per_atom": 37}, "measured": ["Measured on FeNi2 (awaruite, Pm-3m): density 8.1 g/cm³ (natural mineral, specific gravity, minor Co, S and SiO2).", "Measured on FeNi2 (alloy, Fm-3m): saturation moment per atom 1.444 μB (2 K, SQUID)."], "notes_on_the_results": {"notes": ["Another structure of this formula, one from Alexandria in space group I4_1/amd, lies 22 meV per atom below the crystal. That structure has a formation energy of −0.106 eV per atom and 10.9 Å³ per atom, and is listed with 12 atoms in its primitive cell. On its own mesh of k-points, that structure's gap is zero in r²SCAN."]}, "run_times": {"relaxation_and_ground_state": ["The learned potential PET-OMat, first guess at the structure, which DFT may not use (3 atoms): 8 s on 4 vCPUs (AMD EPYC).", "r²SCAN single point, 8 runs: from 5 s (3 atoms, 243 k-points, spin-polarised) to 23 s (6 atoms, 1,320 k-points, spin-polarised) on 4 vCPUs (AMD EPYC), summing to 1.7 min.", "r²SCAN single point, 7 runs (spin-polarised, light settings): from 8 s (6 atoms, 800 k-points) to 18 s (12 atoms, 576 k-points) on 16 vCPUs (AMD EPYC), summing to 80 s.", "r²SCAN relaxation (3 atoms, 1,125 k-points, spin-polarised, 6 steps): 16 s on 4 vCPUs (AMD EPYC).", "r²SCAN relaxation, 3 runs (spin-polarised): from 10 s (6 atoms, 576 k-points, 6 steps) to 30 s (3 atoms, 6,561 k-points, 7 steps) on 16 vCPUs (AMD EPYC), summing to 53 s.", "r²SCAN single point (3 atoms, 1,296 k-points, spin-polarised, light settings): 23 s on 4 vCPUs (AMD EPYC).", "r²SCAN single point with band energies (3 atoms, 6,561 k-points, bands at 959 k-points, spin-polarised): 17 s on 16 vCPUs (AMD EPYC).", "Together these used 50 vCPU-minutes."]}}